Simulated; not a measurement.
{"formula": "CaCuAs2", "space_group": "Pnma", "property": "electric field gradients and quadrupole couplings", "method": {"name": "r²SCAN", "program": "dft", "known_error": "In our tests on 74 crystals, 83 quadrupole couplings of various elements lay typically 10% from the measured ones, and within 25% four times in five, though small ones can be far off."}, "notes": ["The gradients are for atoms at rest. Vzz is the tensor's principal value of largest size. A coupling is the size of eQVzz/h, for the isotope's tabulated quadrupole moment Q (Stone, IAEA, INDC(NDS)-0833, 2021). A site's number counts its element's sites in the structure's order."], "caution": "Some of these results are doubtful; see the notes after them.", "structure": {"cell": {"a": 20.499, "b": 3.886, "c": 4.003}, "sites": [["Ca", "4c", 0.12, 0.25, 0.2147], ["Cu", "4c", 0.2509, 0.25, 0.7178], ["As", "4c", 0.0036, 0.25, 0.6981], ["As", "4c", 0.3207, 0.25, 0.2181]], "relaxed_in": "r²SCAN", "starting_structure": "a calculated one from the Alexandria database"}, "values": {"sites": {"Ca": {"Vzz_1e21_V_per_m2": -0.46, "asymmetry": 0.45, "isotope": "43Ca", "quadrupole_coupling_size_MHz": 0.451, "highest_NQR_line_MHz": 0.095}, "Cu": {"Vzz_1e21_V_per_m2": 1.49, "asymmetry": 0.1, "Vzz_axis": "along a", "isotope": "63Cu", "quadrupole_coupling_size_MHz": 7.91, "highest_NQR_line_MHz": 3.96}, "As1": {"Vzz_1e21_V_per_m2": -23.4, "asymmetry": 0.4, "isotope": "75As", "quadrupole_coupling_size_MHz": 176, "highest_NQR_line_MHz": 90.1}, "As2": {"Vzz_1e21_V_per_m2": -1.56, "asymmetry": 0.41, "isotope": "75As", "quadrupole_coupling_size_MHz": 11.8, "highest_NQR_line_MHz": 6.04}}}, "ground_state": {"method": "r²SCAN", "program": "dft", "energy_above_hull_meV_per_atom": 28, "magnetic_order": "none"}, "notes_on_the_results": {"notes": ["Among the atoms of Cu, Vzz lies along 2 different directions.", "By Löwdin's projections, Cu's d orbitals hold 9.70 electrons, and dxy + dx²−y² − (dxz + dyz)/2 − dz² is +0.03, with z along the axis of Vzz. These counts move charge from anions to cations, so they compare only between sites with like neighbours, and to about 0.03 electron. A positive imbalance makes Vzz more positive, but uneven p orbitals, which aren't counted, often outweigh it.", "At Ca, As1 and As2, a coarser mesh of k-points may change the gradient by up to a quarter, or by 0.04 × 10²¹ V/m² where it is small."]}, "run_times": {"this_property": ["r²SCAN single point with electric field gradients, 2 runs (16 atoms): 17 s (280 k-points) and 21 s (576 k-points) on 16 vCPUs (AMD EPYC).", "r²SCAN single point (16 atoms, 280 k-points): 16 s on 16 vCPUs (AMD EPYC).", "Together these used 14 vCPU-minutes."]}}